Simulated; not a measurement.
{"formula": "Co5Ir", "space_group": "Amm2", "property": "plasma frequency and Fermi velocity", "method": {"name": "r²SCAN", "program": "The DFT code and BoltzTraP2 26.3.1", "known_error": "In our tests on 28 metals, its plasma frequencies missed the measured ones by 13% in the median and were mostly too high, most of all in the magnets Fe and FeSn, at 1.7 and 2.6 times the measured."}, "notes": ["BoltzTraP2 interpolated the bands from 468 irreducible k-points. The sums over the Fermi surface are at 300 K, without spin–orbit coupling. The plasma frequency is Drude's, unscreened. All electrons are taken to have one mean free path λ, which isn't calculated. Correlations that make electrons heavier are left out.", "These are the figures of the magnetic order that is given, and can change much with that order.", "The remaining notes are on the crystal's structure and ground state.", "r²SCAN puts the magnetic metals Cr, Fe and Co too low in energy beside many of their compounds, so one that has been made can seem unstable, most of all where that element is among its competing phases.", "r²SCAN can give a metal moments that are too large, or that the real one lacks, and can choose the wrong order."], "caution": "The crystal's structure or ground state is in some doubt; see the notes after the results.", "structure": {"cell": {"a": 4.085, "b": 2.585, "c": 12.999}, "sites": [["Co", "2a", 0, 0, 0], ["Co", "2a", 0, 0, 0.3243], ["Co", "2a", 0, 0, 0.6624], ["Co", "2b", 0.5, 0, 0.2073], ["Co", "2b", 0.5, 0, 0.5503], ["Ir", "2b", 0.5, 0, 0.8796]], "relaxed_in": "r²SCAN", "starting_structure": "a calculated one from the Alexandria database"}, "values": {"plasma_frequency_eV": 5.18, "rms_fermi_velocity_1e5_m_per_s": 3.83, "resistivity_times_mean_free_path_1e-16_ohm_m2": 8.4, "lowest_plasma_frequency_eV": 4.66, "highest_plasma_frequency_eV": 5.86, "resistivity_times_mean_free_path_along_best_axis_1e-16_ohm_m2": 6.75, "resistivity_times_mean_free_path_along_worst_axis_1e-16_ohm_m2": 11.0, "spin_polarisation_of_current_percent": 37}, "ground_state": {"method": "r²SCAN", "program": "dft", "energy_above_hull_meV_per_atom": 37, "magnetic_order": "ferromagnetic"}, "notes_on_the_results": {"notes": ["The plasma frequency is 5.86 eV along b, 4.94 along a and 4.66 along c, with a root mean square of 5.18.", "The resistivity times λ is 6.75 × 10⁻¹⁶ Ω m² along b, 8.46 along a and 11.0 along c, with a harmonic mean of 8.40.", "The mean plasma frequency is 4.29 eV for the majority spin and 2.90 eV for the minority spin, which add in squares. In these sums the two spins have 0.21 and 0.59 states per eV and atom, with root-mean-square velocities of 6.24 and 2.49 × 10⁵ m/s. With one relaxation time, the current's spin polarisation is 37%, in favour of the majority spin.", "The remaining notes are on the crystal's structure and ground state.", "Another structure of this formula, one from Alexandria in space group P-62m, lies 19 meV per atom below the crystal."]}, "run_times": {"this_property": ["r²SCAN single point with band energies, 3 runs (6 atoms, 1,260 k-points, spin-polarised): from 25 s (bands at 190 k-points) to 34 s (bands at 468 k-points) on 16 vCPUs (AMD EPYC), summing to 85 s.", "BoltzTraP2, band interpolation and Boltzmann transport, 2 runs (6 atoms, 17 bands): 26 s (468 irreducible k-points) and 31 s (190 irreducible k-points) on 4 vCPUs (Intel Xeon).", "Together these used 26 vCPU-minutes."]}}